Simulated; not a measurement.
{"material": "AuIn₂ on InAlAs₂(001)", "family": "metallic compounds on III–V and II–VI semiconductors", "design": {"semiconductor": "InAlAs2", "face": "(001)", "contact": "AuIn2"}, "name": "AuIn₂ on InAlAs₂(001)", "semiconductor": "InAlAs2", "semiconductor_face": "(001)", "contact": "AuIn2", "contact_structure": "relaxed from COD 9009001", "contact_space_group": "Fm-3m", "spin": "none, so any magnetic order is left out", "terminating_element": null, "segregated_element": null, "method": "Periodic cells of alternating semiconductor and contact, each with two interfaces and its own orientation of the contact, which takes the strain. The learned potential PET-MAD chose each cell's endings and arrangement. Our DFT code then relaxed all but the semiconductor's middle in r²SCAN (with that build's own PAW datasets, at 480 eV). That build's own runs of the bulk crystals set its energies and levels against tables of the crystals' lattices, energies of formation and HSE06 band edges. Those tables and the comparison with measurements were made beforehand, with older builds of our DFT code. The potential searched the cell twice, on slabs with 6 and with 12 Å of the contact, and the first structure was kept unless the second was over 0.02 J/m² lower by that potential. A barrier joins r²SCAN's Fermi level to the bulk's HSE06 band edges through the electrostatic potential in that middle, with spin–orbit coupling in the valence edge. It and the interface energy are means of the cell's two interfaces. The interface energy is against the bulk semiconductor and the strained contact, whose strain energy is the learned potential's, at the chemical potentials given, which are in the middle of any range that is left free, and against the pure element for any added atoms. That with no reservoir has each cell at the potentials that favour it least, of those that the two crystals allow with the difference between the two mixed elements held as given. A relaxation has settled once its forces are under 0.12 eV/Å and the next step promises under 0.03 eV, or once they are under 0.35 eV/Å and two steps have gained under 0.03 eV.", "check_against_measurements": {"summary": "This method failed its comparison with measurements on such contacts. Against 47 published barriers of cleanly laid contacts on III–V crystals, nearly all pure metals and two on an antimony-covered face, it was 0.30 eV off (root mean square), and 0.19 eV too low on average. The difference between two contacts on one crystal was 0.22 eV off, which is worse than the 0.17 eV of predicting none, though the difference between two semiconductors under one metal did beat that. These compounds, the ordered alloys and interface energies are unchecked. So these values are this method's, and aren't known to be a real contact's.", "properties": {}}, "notes": ["with one cell, the barrier is that of the arrangement found, and another search could give a different one", "arsenic's chemical potential is against its layers as r²SCAN relaxed them, which lie much further apart than in grey arsenic", "every interface is clean and at 0 K; the search lets the outer 3 to 4 Å of each crystal mix, which for a reactive metal can take up most or all of the contact, as that may be only 11 Å thick", "the search is short and can miss the lowest arrangement, and the barriers have no image lowering or band bending", "the k-mesh is shifted to leave out the zone's centre, so states at a band's very edge aren't sampled; a negative barrier means that the Fermi level lies in the band, and its size is rough", "VASP supplied the band edges' small steps from the k-mesh to the true extrema, and the spin–orbit shift", "the two mixed elements' chemical potentials differ as the energies of formation of InAs and AlAs do, or as nearly as the contact allows", "InAlAs₂ is an ordered crystal, which stands for the alloy with equal parts"], "caution": "Some of these results are doubtful; see the notes after them.", "electron_barrier_eV": 0.7, "hole_barrier_eV": 0.66, "hse06_band_gap_eV": 1.36, "interface_energy_J_per_m2": null, "interface_energy_with_no_reservoir_J_per_m2": null, "values_are": "means over the cells", "cells_without_a_result": 0, "barrier_standard_error_eV": 0.14, "barrier_standard_error_is": "from the 0.14 eV by which such a contact's cells usually scatter", "chemical_potentials_against_the_elements_eV": {"In": -0.23, "Al": -0.71, "As": -0.51, "Au": -0.47}, "cells": [{"contact_face": "(100)", "contact_strains_percent": [-0.0, -0.0], "area_angstrom2": 86.3, "formula": "Al20As40Au16In62", "electron_barrier_eV": 0.7, "hole_barrier_eV": 0.66, "interface_energy_J_per_m2": null, "k_mesh": [4, 4, 1], "largest_force_eV_per_angstrom": 0.067, "relaxation_settled": true, "thickest_mixed_layer_angstrom": 0.0, "contact_atoms": 55, "contact_atoms_over_3.6_angstrom_from_the_semiconductors": 36, "structure_from_the_learned_potential": {"lattice_angstrom": [[4.156, 8.311, 0.0], [-8.311, 4.156, 0.0], [-1.941, -1.388, 40.362]], "species": ["In", "In", "In", "In", "In", "In", "In", "In", "Au", "Au", "Au", "In", "Au", "In", "In", "In", "In", "In", "In", "As", "As", "As", "As", "In", "In", "In", "Al", "Al", "Al", "Al", "Al", "As", "As", "As", "As", "As", "In", "In", "In", "In", "In", "As", "As", "As", "As", "As", "Al", "Al", "Al", "Al", "Al", "As", "As", "As", "As", "As", "In", "In", "In", "In", "In", "As", "As", "As", "As", "As", "Al", "Al", "Al", "Al", "Al", "As", "As", "As", "As", "As", "In", "In", "In", "In", "In", "As", "As", "As", "As", "As", "Al", "Al", "Al", "Al", "Al", "As", "As", "As", "As", "As", "In", "In", "In", "In", "In", "As", "In", "In", "In", "In", "In", "In", "In", "In", "Au", "Au", "Au", "Au", "In", "In", "In", "In", "In", "In", "In", "In", "Au", "Au", "Au", "Au", "In", "In", "In", "In", "In", "In", "In", "In", "Au", "Au", "Au", "Au"], "cartesian_positions_angstrom": [[-1.382, 9.178, -14.661], [-3.322, 4.822, -14.466], [-7.553, 6.915, -14.524], [-0.288, 6.032, -14.292], [-5.506, 11.156, -14.586], [-2.301, 12.268, -14.416], [-4.4, 8.098, -14.494], [1.689, 9.932, -14.398], [-1.27, 3.556, -12.803], [-5.348, 6.028, -12.873], [-3.387, 10.24, -12.851], [-0.334, 8.784, -11.95], [-0.277, 6.103, -11.537], [-5.523, 12.118, -11.862], [-7.172, 7.669, -11.38], [-2.976, 5.133, -11.316], [-2.21, 10.52, -10.284], [-2.071, 2.164, -10.432], [-4.071, 8.072, -11.169], [-0.445, 6.176, -8.685], [-4.161, 10.49, -8.448], [-4.154, 1.939, -8.698], [0.096, 2.12, -8.785], [-6.142, 5.013, -10.323], [-3.676, 6.297, -8.758], [1.992, 5.958, -9.892], [-4.148, 3.992, -7.311], [-4.111, 8.428, -7.155], [-0.019, 0.143, -7.238], [-0.023, 4.154, -7.322], [-0.012, 8.213, -7.318], [-6.218, 4.171, -5.939], [-6.258, 8.308, -5.93], [2.052, 8.318, -5.926], [-2.081, 4.125, -5.924], [-2.026, 8.322, -5.87], [-2.078, 10.389, -4.298], [-6.233, 6.233, -4.298], [2.078, 6.233, -4.298], [-2.078, 2.078, -4.298], [-2.078, 6.233, -4.298], [-4.156, 2.078, -2.695], [-4.156, 6.233, -2.695], [-4.156, 10.389, -2.695], [0.0, 2.078, -2.695], [-0.0, 6.233, -2.695], [-4.156, 4.156, -1.348], [-4.156, 8.311, -1.348], [0.0, 0.0, -1.348], [0.0, 4.156, -1.348], [0.0, 8.311, -1.348], [-6.233, 4.156, 0.0], [-6.233, 8.311, 0.0], [2.078, 8.311, 0.0], [-2.078, 4.156, 0.0], [-2.078, 8.311, 0.0], [-2.078, 10.389, 1.603], [-6.233, 6.233, 1.603], [2.078, 6.233, 1.603], [-2.078, 2.078, 1.603], [-2.078, 6.233, 1.603], [-4.156, 2.078, 3.206], [-4.156, 6.233, 3.206], [-4.156, 10.389, 3.206], [0.0, 2.078, 3.206], [-0.0, 6.233, 3.206], [-4.156, 4.156, 4.554], [-4.156, 8.311, 4.554], [0.0, 0.0, 4.554], [0.0, 4.156, 4.554], [0.0, 8.311, 4.554], [-6.233, 4.15, 5.908], [-6.232, 8.301, 5.906], [2.078, 8.302, 5.909], [-2.082, 4.143, 5.898], [-2.076, 8.317, 5.902], [-2.082, 6.228, 7.482], [-2.108, 2.071, 7.508], [2.096, 6.221, 7.511], [-2.072, 10.389, 7.517], [-6.243, 6.226, 7.515], [-0.007, 6.263, 9.083], [-0.028, 2.064, 9.1], [-4.142, 6.204, 9.116], [-4.136, 10.316, 9.138], [-4.167, 2.108, 9.165], [-0.006, 4.18, 10.398], [-4.164, 12.425, 10.411], [-0.048, 8.321, 10.467], [-4.114, 8.228, 10.513], [-4.134, 4.185, 10.537], [2.057, 8.278, 11.762], [-6.253, 8.229, 11.761], [-6.291, 4.198, 11.819], [-2.002, 4.248, 11.858], [-2.049, 8.221, 11.95], [-1.728, 2.06, 13.296], [1.904, 6.17, 13.293], [-2.254, 10.427, 13.398], [-6.862, 6.224, 13.418], [-1.6, 6.203, 13.708], [-4.021, 2.382, 14.793], [-4.339, 10.414, 15.609], [0.708, 5.688, 15.837], [-0.553, 1.182, 15.891], [-3.132, 7.569, 15.991], [-6.044, 7.063, 16.01], [-2.469, 4.392, 16.051], [-0.238, 8.549, 16.269], [-5.964, 3.844, 16.294], [-0.13, 3.54, 17.442], [2.119, 7.591, 17.475], [-2.379, 9.734, 17.765], [-4.311, 5.613, 17.813], [-1.18, 1.466, 19.145], [0.916, 5.604, 19.217], [-2.139, 4.566, 19.266], [-6.452, 6.697, 19.287], [-0.082, 8.735, 19.294], [-4.364, 10.813, 19.35], [-5.359, 3.492, 19.364], [-3.298, 7.67, 19.397], [-3.2, 2.502, 20.898], [-7.458, 4.625, 20.929], [-1.127, 6.664, 20.913], [-5.393, 8.708, 21.002], [-2.211, 4.588, 22.566], [-6.406, 6.639, 22.644], [-0.114, 8.746, 22.574], [-4.305, 10.82, 22.565], [-5.317, 3.57, 22.539], [-1.196, 1.478, 22.583], [-3.252, 7.67, 22.572], [0.862, 5.586, 22.603], [1.946, 7.669, 24.194], [-2.193, 9.828, 24.144], [-0.239, 3.524, 24.308], [-4.272, 5.546, 24.269]]}, "structure_relaxed_in_r2scan": {"lattice_angstrom": [[4.156, 8.311, 0.0], [-8.311, 4.156, 0.0], [-1.971, -1.37, 40.369]], "species": ["In", "In", "In", "In", "In", "In", "In", "In", "Au", "Au", "Au", "In", "Au", "In", "In", "In", "In", "In", "In", "As", "As", "As", "As", "In", "In", "In", "Al", "Al", "Al", "Al", "Al", "As", "As", "As", "As", "As", "In", "In", "In", "In", "In", "As", "As", "As", "As", "As", "Al", "Al", "Al", "Al", "Al", "As", "As", "As", "As", "As", "In", "In", "In", "In", "In", "As", "As", "As", "As", "As", "Al", "Al", "Al", "Al", "Al", "As", "As", "As", "As", "As", "In", "In", "In", "In", "In", "As", "As", "As", "As", "As", "Al", "Al", "Al", "Al", "Al", "As", "As", "As", "As", "As", "In", "In", "In", "In", "In", "As", "In", "In", "In", "In", "In", "In", "In", "In", "Au", "Au", "Au", "Au", "In", "In", "In", "In", "In", "In", "In", "In", "Au", "Au", "Au", "Au", "In", "In", "In", "In", "In", "In", "In", "In", "Au", "Au", "Au", "Au"], "cartesian_positions_angstrom": [[-1.276, 9.105, -14.639], [-3.306, 4.846, -14.533], [-7.561, 6.92, -14.502], [-0.312, 6.015, -14.224], [-5.463, 11.143, -14.519], [-2.26, 12.225, -14.504], [-4.362, 8.097, -14.508], [1.745, 9.917, -14.409], [-1.329, 3.586, -12.799], [-5.337, 6.048, -12.95], [-3.224, 10.155, -12.875], [-0.064, 8.668, -11.924], [-0.48, 6.017, -11.423], [-5.085, 12.236, -11.832], [-7.203, 7.717, -11.357], [-3.217, 4.985, -11.333], [-2.187, 10.359, -10.212], [-2.133, 2.163, -10.395], [-4.079, 8.055, -11.193], [-0.474, 6.207, -8.638], [-4.219, 10.464, -8.45], [-4.176, 1.966, -8.635], [0.072, 2.133, -8.797], [-6.491, 4.841, -10.73], [-3.441, 6.293, -8.761], [1.96, 6.185, -10.045], [-4.13, 4.04, -7.292], [-4.142, 8.4, -7.171], [-0.011, 0.134, -7.265], [-0.026, 4.149, -7.324], [-0.017, 8.24, -7.281], [-6.22, 4.178, -5.936], [-6.27, 8.305, -5.921], [2.064, 8.32, -5.915], [-2.07, 4.126, -5.901], [-2.051, 8.32, -5.862], [-2.078, 10.389, -4.298], [-6.233, 6.233, -4.298], [2.078, 6.233, -4.298], [-2.078, 2.078, -4.298], [-2.078, 6.233, -4.298], [-4.156, 2.078, -2.695], [-4.156, 6.233, -2.695], [-4.156, 10.389, -2.695], [0.0, 2.078, -2.695], [0.0, 6.233, -2.695], [-4.156, 4.156, -1.348], [-4.156, 8.311, -1.348], [0.0, 0.0, -1.348], [0.0, 4.156, -1.348], [0.0, 8.311, -1.348], [-6.233, 4.156, 0.0], [-6.233, 8.311, 0.0], [2.078, 8.311, 0.0], [-2.078, 4.156, 0.0], [-2.078, 8.311, 0.0], [-2.078, 10.389, 1.603], [-6.233, 6.233, 1.603], [2.078, 6.233, 1.603], [-2.078, 2.078, 1.603], [-2.078, 6.233, 1.603], [-4.156, 2.078, 3.206], [-4.156, 6.233, 3.206], [-4.156, 10.389, 3.206], [0.0, 2.078, 3.206], [0.0, 6.233, 3.206], [-4.156, 4.156, 4.554], [-4.156, 8.311, 4.554], [0.0, 0.0, 4.554], [0.0, 4.156, 4.554], [0.0, 8.311, 4.554], [-6.233, 4.148, 5.907], [-6.233, 8.303, 5.903], [2.08, 8.31, 5.906], [-2.08, 4.145, 5.896], [-2.076, 8.318, 5.899], [-2.075, 6.229, 7.478], [-2.093, 2.075, 7.51], [2.098, 6.226, 7.501], [-2.063, 10.385, 7.517], [-6.243, 6.226, 7.508], [0.001, 6.266, 9.072], [-0.017, 2.072, 9.101], [-4.143, 6.2, 9.088], [-4.139, 10.323, 9.116], [-4.155, 2.091, 9.151], [0.005, 4.194, 10.402], [-4.161, 12.424, 10.412], [-0.028, 8.31, 10.473], [-4.111, 8.23, 10.476], [-4.132, 4.175, 10.506], [2.075, 8.245, 11.775], [-6.234, 8.226, 11.744], [-6.273, 4.199, 11.793], [-2.013, 4.23, 11.824], [-2.061, 8.23, 11.905], [-1.674, 2.054, 13.276], [2.097, 6.132, 13.352], [-2.259, 10.425, 13.39], [-6.857, 6.224, 13.404], [-1.776, 6.203, 13.676], [-3.994, 2.385, 14.724], [-4.317, 10.497, 15.716], [0.585, 5.713, 15.781], [-0.567, 1.188, 15.935], [-3.186, 7.631, 15.994], [-6.082, 7.128, 16.036], [-2.476, 4.363, 16.078], [-0.246, 8.571, 16.231], [-5.921, 3.877, 16.249], [-0.152, 3.559, 17.46], [2.047, 7.591, 17.511], [-2.304, 9.76, 17.789], [-4.322, 5.658, 17.798], [-1.174, 1.468, 19.176], [0.891, 5.601, 19.221], [-2.165, 4.575, 19.278], [-6.471, 6.681, 19.319], [-0.063, 8.723, 19.305], [-4.366, 10.791, 19.349], [-5.331, 3.52, 19.374], [-3.298, 7.703, 19.389], [-3.183, 2.514, 20.899], [-7.459, 4.583, 20.94], [-1.126, 6.673, 20.897], [-5.439, 8.715, 20.987], [-2.194, 4.598, 22.596], [-6.449, 6.661, 22.65], [-0.07, 8.748, 22.566], [-4.299, 10.8, 22.555], [-5.299, 3.557, 22.559], [-1.176, 1.512, 22.613], [-3.256, 7.696, 22.54], [0.846, 5.592, 22.629], [1.961, 7.661, 24.187], [-2.17, 9.786, 24.132], [-0.26, 3.573, 24.383], [-4.277, 5.61, 24.215]]}}], "notes_on_the_results": {"why_null": "Values of interface_energy_J_per_m2 and interface_energy_with_no_reservoir_J_per_m2 that aren't known to be sound are left out.", "notes": ["the search could add or remove atoms at the chemical potentials given, as if from a reservoir", "along (001) this ordered alloy is a stack of pure planes, and the search tried only three of each face's four endings, so which parent compound's layer meets the contact, and a surplus of up to a plane, may come from that limit or from only a slight preference"]}, "run_times": ["structure search with the learned potential PET-MAD, 2 runs (129 to 138 atoms): 571 to 1,041 s each on 16 vCPUs (AMD EPYC).", "r²SCAN relaxation of a contact's cell in our DFT code (138 atoms): 184 s on 16 vCPUs (AMD EPYC).", "r²SCAN single point of the bulk semiconductor in our DFT code (4 atoms): 5 s on 16 vCPUs (AMD EPYC).", "r²SCAN single points of the bulk references in our DFT code, 5 runs (1 to 4 atoms): 4 to 9 s each on 8 vCPUs (AMD EPYC, Intel Xeon).", "r²SCAN single points of the bulk references in our DFT code (1 atoms): 5 s on 16 vCPUs (AMD EPYC).", "r²SCAN single point of a contact's cell in our DFT code (138 atoms): 131 s on 32 vCPUs (AMD EPYC)."]}